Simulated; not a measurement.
{"material": "amorphous Ta₀.₆Al₀.₄O₂.₁ on SiGe", "family": "amorphous insulators on silicon, germanium and other cubic channels", "design": {"channel": "SiGe", "host": "Ta", "guest": "Al", "share": 0.4, "nitrogen": 0}, "what": "one cell of amorphous Ta₀.₆Al₀.₄O₂.₁", "formula": "Al14Ta20O71", "method": "Quenched from the melt with the learned potential PET-MAD, which also gave the vibrations, and relaxed with its cell in r²SCAN (our DFT code). The gap with vibrations is from one snapshot, so its difference from the gap at rest is noisy. A gap is at Γ. It passes over one filled level for every 20 anions, and up to as many empty ones that are spread over fewer than ten atoms. The optical permittivity is from r²SCAN in VASP.", "check_against_measurements": {"summary": "This method failed its check, against internal photoemission from one group on 12 channels and photoemission from seven groups on silicon. Between channels, a change in the insulator's conduction edge over the channel's valence edge was 0.68 eV off (root mean square), where 0.5 was allowed and predicting no change gives 0.70. A change of insulator was 0.69 eV off for electrons, against 0.64, and 0.87 for holes, against 0.92. Without silica, both were about twice as far off as predicting no change. Against internal photoemission, the conduction edges of insulators other than silica lay 0.5 eV too low on silicon, on average, and 0.5 eV too high on germanium. Barriers for holes were 0.7 eV too high on average, and Al₂O₃'s and HfO₂'s on silicon 0.9 to 2.3 eV too high. Nine of the alloy channels weren't compared, SiGe among them. The channel's gap, which the barrier for electrons subtracts, is unchecked, as are the density, the permittivity and the bonds.", "properties": {}}, "caveats": ["By our own rule, a cell is partly crystallised if its cations' strongest Bragg peak is over half a perfect crystal's. Glassy ones have 0.15 to 0.4 of it, and some lie between.", "The hybrid's gaps of these glasses can miss those of real films by about 2 eV either way. Silica's is 9.9 eV against a measured 8.9 (Afanas'ev and Stesmans, 2000)."], "quench_ps": 13.8, "partly_crystallised": false, "density_g_cm3": 5.717, "optical_permittivity_zz": 3.375, "gap_ev": {"r2scan": 4.352, "hse06": 5.328, "dielectric_dependent_pbe0": 6.541, "dielectric_dependent_pbe0_with_vibrations": 6.615}, "cations": {"Al": {"anions_around": 4.5, "median_bond_angstrom": 1.788}, "Ta": {"anions_around": 5.45, "median_bond_angstrom": 1.955}}, "largest_force_left_ev_angstrom": 0.028, "structure_from_learned_potential": {"lattice_angstrom": [[11.428, 0.0, 0.0], [0.0, 11.428, 0.0], [0.0, 0.0, 11.428]], "sites_fractional": [["Ta", 0.9601, 0.1107, 0.8628], ["O", 0.0658, 0.4514, 0.9799], ["Ta", 0.4713, 0.6489, 0.9685], ["Ta", 0.6324, 0.3619, 0.7413], ["Al", 0.2154, 0.6095, 0.3373], ["O", 0.0195, 0.7213, 0.886], ["O", 0.2696, 0.2063, 0.8796], ["Ta", 0.3119, 0.0546, 0.8719], ["O", 0.9475, 0.2468, 0.328], ["O", 0.9906, 0.0072, 0.7137], ["Ta", 0.6246, 0.9292, 0.2551], ["O", 0.9186, 0.6529, 0.5143], ["O", 0.2977, 0.0144, 0.0349], ["O", 0.3696, 0.1891, 0.2023], ["O", 0.4614, 0.4841, 0.0333], ["O", 0.0167, 0.9996, 0.2272], ["O", 0.2026, 0.2942, 0.3817], ["Al", 0.9423, 0.349, 0.9751], ["O", 0.8889, 0.4269, 0.8494], ["O", 0.8402, 0.1954, 0.9438], ["O", 0.8874, 0.4524, 0.3546], ["Ta", 0.6124, 0.4293, 0.0525], ["O", 0.3124, 0.3947, 0.5882], ["Al", 0.371, 0.0393, 0.1731], ["Al", 0.7294, 0.1644, 0.0518], ["O", 0.636, 0.6132, 0.0495], ["Ta", 0.7395, 0.7192, 0.6043], ["O", 0.2182, 0.9723, 0.7681], ["O", 0.0896, 0.393, 0.2307], ["O", 0.3858, 0.882, 0.4764], ["O", 0.7706, 0.3911, 0.6491], ["O", 0.4811, 0.9399, 0.1741], ["O", 0.2458, 0.3732, 0.0758], ["O", 0.9166, 0.7979, 0.1181], ["Al", 0.2279, 0.7408, 0.1343], ["O", 0.0522, 0.2407, 0.936], ["O", 0.7012, 0.2755, 0.3867], ["Ta", 0.8081, 0.3367, 0.258], ["Al", 0.8336, 0.5886, 0.4015], ["O", 0.7931, 0.1694, 0.1947], ["O", 0.3412, 0.7066, 0.0394], ["O", 0.8673, 0.5757, 0.015], ["Al", 0.1395, 0.0039, 0.1251], ["Al", 0.1175, 0.9317, 0.6585], ["O", 0.4178, 0.6105, 0.8231], ["Ta", 0.6123, 0.0869, 0.7153], ["O", 0.8649, 0.9676, 0.9162], ["O", 0.5035, 0.4453, 0.7012], ["Al", 0.5332, 0.881, 0.5153], ["O", 0.3239, 0.5032, 0.3494], ["O", 0.1328, 0.8477, 0.0764], ["O", 0.1048, 0.5316, 0.4282], ["O", 0.1696, 0.7317, 0.4467], ["Ta", 0.5742, 0.1951, 0.4454], ["Ta", 0.248, 0.8793, 0.3984], ["O", 0.2289, 0.6051, 0.6489], ["O", 0.0613, 0.0143, 0.9685], ["O", 0.6175, 0.2678, 0.0549], ["O", 0.1554, 0.612, 0.1799], ["O", 0.0016, 0.5394, 0.7073], ["Ta", 0.7813, 0.6862, 0.1124], ["O", 0.6831, 0.8249, 0.1248], ["O", 0.9143, 0.0518, 0.4692], ["O", 0.8046, 0.6526, 0.2655], ["Ta", 0.9049, 0.0795, 0.3091], ["Al", 0.8729, 0.0027, 0.6066], ["O", 0.5619, 0.0302, 0.5586], ["O", 0.1407, 0.1601, 0.1462], ["O", 0.6655, 0.0278, 0.031], ["O", 0.447, 0.2853, 0.4176], ["O", 0.7069, 0.6133, 0.4853], ["Ta", 0.2277, 0.2717, 0.2133], ["O", 0.5911, 0.2368, 0.6126], ["Al", 0.3234, 0.3802, 0.4378], ["Al", 0.1854, 0.3314, 0.933], ["O", 0.7855, 0.6399, 0.7461], ["Al", 0.1292, 0.4793, 0.1145], ["O", 0.7735, 0.0937, 0.6797], ["Ta", 0.9791, 0.8518, 0.9814], ["O", 0.4559, 0.0531, 0.7987], ["O", 0.2496, 0.9819, 0.2591], ["O", 0.6783, 0.4367, 0.2076], ["Ta", 0.685, 0.8901, 0.9437], ["O", 0.5487, 0.795, 0.9356], ["O", 0.8174, 0.8604, 0.589], ["Ta", 0.3311, 0.4952, 0.7138], ["O", 0.8677, 0.3623, 0.1065], ["O", 0.2433, 0.424, 0.8244], ["O", 0.6191, 0.2173, 0.8228], ["O", 0.0706, 0.7857, 0.6497], ["O", 0.8035, 0.7663, 0.9351], ["O", 0.5897, 0.7804, 0.6167], ["O", 0.5741, 0.076, 0.3306], ["Al", 0.0456, 0.3842, 0.3837], ["O", 0.1597, 0.9581, 0.5125], ["O", 0.9663, 0.2316, 0.737], ["Ta", 0.9046, 0.5994, 0.8542], ["O", 0.6594, 0.4375, 0.8885], ["O", 0.5988, 0.8375, 0.383], ["O", 0.7832, 0.9693, 0.2861], ["Ta", 0.0809, 0.6452, 0.5696], ["O", 0.6561, 0.9433, 0.7936], ["O", 0.0034, 0.3592, 0.5352], ["Ta", 0.9334, 0.3782, 0.6758], ["O", 0.2821, 0.7548, 0.2769]]}, "structure_after_r2scan": {"lattice_angstrom": [[11.511, 0.21, 0.053], [0.21, 11.582, -0.138], [0.053, -0.138, 11.189]], "sites_fractional": [["Ta", 0.9536, 0.1196, 0.8732], ["O", 0.0786, 0.4564, 0.9788], ["Ta", 0.4869, 0.6483, 0.9693], ["Ta", 0.6296, 0.3596, 0.7447], ["Al", 0.219, 0.612, 0.3361], ["O", 0.0285, 0.7201, 0.8796], ["O", 0.2281, 0.1897, 0.8654], ["Ta", 0.2978, 0.0468, 0.8641], ["O", 0.9502, 0.2468, 0.3251], ["O", 0.983, 0.0099, 0.7188], ["Ta", 0.6302, 0.935, 0.2465], ["O", 0.9154, 0.6558, 0.5132], ["O", 0.2961, 0.0111, 0.0306], ["O", 0.3673, 0.1753, 0.2022], ["O", 0.4769, 0.4939, 0.0436], ["O", 0.0208, 0.9942, 0.2305], ["O", 0.2045, 0.3003, 0.3808], ["Al", 0.9387, 0.3949, 0.9893], ["O", 0.8939, 0.439, 0.8451], ["O", 0.8144, 0.1745, 0.933], ["O", 0.887, 0.4482, 0.3571], ["Ta", 0.6251, 0.4274, 0.0687], ["O", 0.3191, 0.4013, 0.5856], ["Al", 0.3704, 0.0273, 0.171], ["Al", 0.7186, 0.16, 0.056], ["O", 0.6565, 0.6059, 0.0546], ["Ta", 0.7394, 0.7288, 0.5985], ["O", 0.2132, 0.9503, 0.7681], ["O", 0.0878, 0.394, 0.2233], ["O", 0.3852, 0.8826, 0.4763], ["O", 0.7691, 0.3837, 0.6496], ["O", 0.4829, 0.9292, 0.1731], ["O", 0.25, 0.3576, 0.07], ["O", 0.9282, 0.7926, 0.1192], ["Al", 0.2379, 0.7396, 0.1304], ["O", 0.0239, 0.2555, 0.9539], ["O", 0.7076, 0.2649, 0.3922], ["Ta", 0.8031, 0.3334, 0.2654], ["Al", 0.8341, 0.5866, 0.4019], ["O", 0.8027, 0.1746, 0.1883], ["O", 0.3636, 0.7194, 0.0456], ["O", 0.8914, 0.5718, 0.0125], ["Al", 0.1404, 0.0011, 0.1243], ["Al", 0.1067, 0.9273, 0.6597], ["O", 0.4146, 0.6104, 0.8293], ["Ta", 0.6, 0.0917, 0.7154], ["O", 0.8651, 0.9575, 0.9236], ["O", 0.5032, 0.4479, 0.7076], ["Al", 0.5318, 0.8891, 0.5112], ["O", 0.3248, 0.5023, 0.3425], ["O", 0.1416, 0.846, 0.0719], ["O", 0.1043, 0.5353, 0.4224], ["O", 0.1758, 0.7288, 0.4515], ["Ta", 0.5723, 0.195, 0.4425], ["Ta", 0.2478, 0.8761, 0.3997], ["O", 0.2188, 0.6015, 0.6597], ["O", 0.0565, 0.0166, 0.9748], ["O", 0.6108, 0.2686, 0.0671], ["O", 0.1698, 0.6115, 0.1721], ["O", 0.9975, 0.5436, 0.7008], ["Ta", 0.7954, 0.6822, 0.1093], ["O", 0.6966, 0.8216, 0.1227], ["O", 0.9151, 0.0557, 0.4725], ["O", 0.8192, 0.6469, 0.263], ["Ta", 0.9081, 0.081, 0.3099], ["Al", 0.8677, 0.0055, 0.6089], ["O", 0.5518, 0.0389, 0.551], ["O", 0.138, 0.1552, 0.1512], ["O", 0.6628, 0.0214, 0.0509], ["O", 0.4501, 0.2893, 0.4071], ["O", 0.7047, 0.6205, 0.4794], ["Ta", 0.2288, 0.2637, 0.2106], ["O", 0.5836, 0.24, 0.6122], ["Al", 0.3261, 0.3844, 0.4326], ["Al", 0.1718, 0.3254, 0.9286], ["O", 0.7813, 0.6458, 0.7383], ["Al", 0.1467, 0.4769, 0.114], ["O", 0.7583, 0.0938, 0.6736], ["Ta", 0.9869, 0.8492, 0.9822], ["O", 0.4401, 0.0565, 0.7891], ["O", 0.2504, 0.9749, 0.2576], ["O", 0.6668, 0.4338, 0.2359], ["Ta", 0.6962, 0.8899, 0.9462], ["O", 0.5738, 0.7818, 0.9282], ["O", 0.8176, 0.8657, 0.5877], ["Ta", 0.329, 0.495, 0.7206], ["O", 0.829, 0.376, 0.0964], ["O", 0.2495, 0.4111, 0.8261], ["O", 0.6001, 0.2191, 0.8263], ["O", 0.0595, 0.7862, 0.6474], ["O", 0.8158, 0.7567, 0.9305], ["O", 0.5903, 0.7956, 0.6169], ["O", 0.5741, 0.0828, 0.3175], ["Al", 0.0468, 0.3865, 0.3811], ["O", 0.1531, 0.9551, 0.5135], ["O", 0.9627, 0.2319, 0.7396], ["Ta", 0.9075, 0.6124, 0.8435], ["O", 0.6655, 0.428, 0.8944], ["O", 0.609, 0.8502, 0.3802], ["O", 0.7856, 0.9797, 0.2822], ["Ta", 0.0779, 0.6442, 0.5689], ["O", 0.6501, 0.9579, 0.8065], ["O", 0.0086, 0.3617, 0.5353], ["Ta", 0.93, 0.376, 0.6765], ["O", 0.2849, 0.7511, 0.2778]]}, "run_times": ["r²SCAN and HSE06 on the channel's crystal in our DFT code (8 atoms): 40 s on 16 vCPUs (AMD EPYC).", "melt, quench and vibrations of the glass with PET-MAD, 6 runs (105 atoms): 1,544 to 1,998 s each on 4 vCPUs (AMD EPYC, Intel Xeon).", "r²SCAN relaxation of the glass in our DFT code, 6 runs (105 atoms): 143 to 488 s each on 16 vCPUs (AMD EPYC).", "levels of the glass in our DFT code, once with HSE06 and twice with dielectric-dependent PBE0, 6 runs (105 atoms): 181 to 343 s each on 16 vCPUs (AMD EPYC).", "melt and quench of the insulator on the channel with PET-MAD, 10 runs (228 atoms): 685 to 3,094 s each on 16 vCPUs (AMD EPYC, Intel Xeon).", "r²SCAN relaxation of the stack in our DFT code, 10 runs (228 atoms): 155 to 822 s each on 16 vCPUs (AMD EPYC, Intel Xeon)."]}